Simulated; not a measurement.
{"formula": "Sc3SbSe2", "space_group": "C2/c", "property": "surface energy and work function", "of": {"face": "(1 0 -1)", "termination": "Sc3SbSe2, with Sc3SbSe2 at 2.80 Å beneath it as cut"}, "method": {"name": "r²SCAN on a slab", "program": "dft", "known_error": "In our r²SCAN tests, work functions were 0.2 eV too low on average and up to 0.7 (37 faces of 16 crystals), and five elements' mean surface energies within 21% of measurement; compounds' are untested."}, "notes": ["The surface stress is rough: in our test on one face of a metal, it went from 0.8 to 1.9 N/m with the mesh and the thickness.", "The cut breaks 8.5 Sc–Se (2.73 to 2.80 Å) and 4.2 Sc–Sb (2.88 Å) bonds per nm², for the two new faces together.", "The slab is bare and stoichiometric. A learned potential (PET-OMat) chose its cut and starting positions, from which r²SCAN relaxed it. A reconstruction may have been missed, and no other thickness was tried.", "The values leave out spin–orbit coupling."], "structure": {"cell": {"a": 6.871, "b": 11.901, "c": 6.866, "beta": 109.44}, "sites": [["Sc", "4c", 0.25, 0.25, 0], ["Sc", "8f", 0.2337, 0.0888, 0.4966], ["Sb", "4e", 0, 0.5791, 0.25], ["Se", "4e", 0, 0.2537, 0.25], ["Se", "4e", 0, 0.9161, 0.25]], "relaxed_in": "r²SCAN", "starting_structure": "a calculated one from the Alexandria database", "slab": {"atoms": 48, "thickness_A": 11.2, "surface_cell": {"a": 7.93, "b": 11.9, "gamma": 90.0}}}, "values": {"surface_energy_J_per_m2": 0.47, "work_function_eV": 3.39, "tensile_surface_stress_averaged_over_directions_N_per_m": 1.9, "outer_atoms_move_out_from_slab_middle_A": {"Sc": -0.24, "Se": 0.07, "Sb": 0.41}}, "ground_state": {"method": "r²SCAN", "program": "dft", "energy_above_hull_meV_per_atom": 42, "magnetic_order": "none"}, "run_times": {"this_property": ["The learned potential PET-OMat, first guess at the structure, which DFT may not use (12 atoms): 8 s on 4 vCPUs (AMD EPYC).", "The learned potential PET-OMat, screening and relaxations of candidate slabs, 3 runs (at most 112 atoms): from 38 s (1 face) to 4.5 min (17 faces) on 16 vCPUs (AMD EPYC), summing to 5.9 min.", "r²SCAN relaxation in a fixed cell, 2 runs (cell with vacuum): 2.0 min (48 atoms, 20 k-points, 6 steps) and 2.8 min (72 atoms, 16 k-points, 4 steps) on 16 vCPUs (AMD EPYC).", "r²SCAN relaxation in a fixed cell (48 atoms, 20 k-points, cell with vacuum, 4 steps): 5 s on one H100 GPU.", "r²SCAN single point, 3 runs: from 63 s (48 atoms, 35 k-points, cell with vacuum) to 2.3 min (72 atoms, 25 k-points, cell with vacuum) on 16 vCPUs (AMD EPYC), summing to 4.6 min.", "r²SCAN single point, 3 runs: from 4 s to 5 s (both of those: 12 atoms, 840 k-points) on one H100 GPU, summing to 13 s.", "Together these used 4.1 vCPU-hours and 18 s of an H100.", "These runs were for 3 cuts of its faces together."]}}